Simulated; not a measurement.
{"formula": "Ta4CS5", "space_group": "C2/m", "property": "band gap", "method": {"name": "HSE06, without phonons or spin–orbit coupling, but for the values that name the coupling", "program": "dft", "known_error": "In our tests HSE06 closed several narrow gaps, of up to 0.3 eV, and an optical one of 0.75 eV. A zero can also be false where the real crystal has a lower symmetry."}, "notes": ["The calculation keeps the crystal's symmetry, so it could miss a gap that needs orbitals or charges to order, or atoms to pair."], "structure": {"cell": {"a": 15.254, "b": 3.363, "c": 6.912, "beta": 103.43}, "sites": [["Ta", "4i", 0.1416, 0, 0.0751], ["Ta", "4i", 0.4987, 0, 0.2106], ["C", "2a", 0, 0, 0], ["S", "2c", 0, 0, 0.5], ["S", "4i", 0.3287, 0, 0.1658], ["S", "4i", 0.338, 0, 0.6609]], "relaxed_in": "r²SCAN", "starting_structure": "a calculated one from the Alexandria database"}, "values": {"band_gap_eV": 0.0, "band_gap_with_spin_orbit_eV": 0.0}, "ground_state": {"method": "r²SCAN", "program": "dft", "energy_above_hull_meV_per_atom": 45, "band_gap_eV": 0.0, "band_gap_with_spin_orbit_eV": 0.0, "magnetic_order": "none"}, "notes_on_the_results": {"notes": ["When HSE06 is made self-consistent with spin–orbit coupling, there is still no gap."]}, "run_times": {"this_property": ["HSE06 single point with band energies (10 atoms, 96 k-points, bands at 7 k-points): 20 s on 16 vCPUs (AMD EPYC).", "HSE06 single point (10 atoms, 96 k-points): 19 s on 16 vCPUs (AMD EPYC).", "r²SCAN+SOC single point with band energies (10 atoms, 160 k-points, with a search for the band edges over many further k-points): 12 s on 16 vCPUs (AMD EPYC).", "HSE06+SOC single point (10 atoms, 96 k-points): 2.7 min on 16 vCPUs (Intel Xeon).", "Together these used 57 vCPU-minutes."]}}